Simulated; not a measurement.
{"formula": "Ga4Sb3As", "space_group": "P-43m", "property": "point defect", "of": {"defect": "O on Sb's site"}, "method": {"name": "HSE06 supercell at one k-point, with the atoms held where r²SCAN+rVV10 left them after a search in PBEsol, and corrected for its size", "program": "VASP 6.6.1, with our DFT code for the band gap and the permittivities, and pydefect 0.10.1 for the correction", "known_error": "Twenty donors' levels were 0.13 eV from measured ones on average, but the eight deeper than 0.1 eV were 0.3 off and the worst 1.2."}, "notes": ["Charges from +1 to −3 were calculated, in a supercell of 48 atoms whose images lie 10.4 Å apart. There, at one mean-value k-point, away from Γ, VASP relaxed 16 defect structures with PBEsol, and then, with r²SCAN+rVV10, the best at each charge that the defect held. A relaxation stops, often at its first step in the second functional, once it is predicted to gain under 4 meV more in the first or 8 meV in the second, and that gain is counted. One that runs out of steps may have up to 50 meV left. The size correction (after Kumagai and Oba) uses a static permittivity of 14.5, from our DFT code's perturbation theory with r²SCAN. That functional gives this crystal a direct gap of only 0.37 eV, so the permittivity is a rough one, from a coarse k-mesh that avoids the points of high symmetry.", "A shallow level's depth isn't the hybrid's own, since the model takes its mass and permittivity from the study in r²SCAN.", "The remaining notes are on the crystal's structure and ground state.", "With spin–orbit coupling a gap in r²SCAN+rVV10 is usually too narrow, so it needn't be nearer the real one than the gap without."], "caution": "Some of these results are doubtful; see the notes after them.", "structure": {"cell": {"a": 5.993}, "sites": [["Ga", "4e", 0.241, 0.241, 0.241], ["Sb", "3c", 0, 0.5, 0.5], ["As", "1a", 0, 0, 0]], "relaxed_in": "r²SCAN+rVV10", "starting_structure": "an ordered model of a disordered alloy, made by putting other elements into a structure from the Materials Project or the Crystallography Open Database and relaxing it with the learned potential PET-OMat"}, "values": {"host_band_gap_eV": 0.47, "stable_charges": [1, 0], "transition_levels": [{"charges": "+1/0", "above_valence_band_eV": 0.47, "below_conduction_band_eV": 0.0, "kind": "shallow donor"}]}, "ground_state": {"method": "r²SCAN+rVV10", "program": "our DFT code", "energy_above_hull_meV_per_atom": 24, "magnetic_order": "none"}, "notes_on_the_results": {"notes": ["VASP then ran HSE06 on three of the defect's structures and on the perfect cell, with the atoms held. Those are the states that were stable in r²SCAN or might become so, and the hybrid hasn't tested any other charge. The valence-band top is the perfect cell's highest level, moved by r²SCAN's step from its k-point to the true top, and the gap of 0.5 eV is HSE06's by our DFT code. Spin–orbit coupling is left out, and may narrow that gap by up to a few tenths of an eV.", "As the Fermi level rises through the gap, the defect's charge goes from +1 to 0. (+1/0) is shallow: no deeper state of its electron was found, and a hydrogen-like model with a calculated band mass of 0.14 free-electron masses binds it by under 0.01 eV. No negative state was found to be stable in the gap (though the crossing (+1/−1) lies only 0.02 eV inside the conduction band).", "Counting from the valence-band top, the study from r²SCAN+rVV10's energies, in the same gap, has (+1/−1) at 0.29 eV.", "At a charge of +1, it has 3 Ga at 2.02 Å, where Sb had 4 Ga at 2.63 Å, and lies 0.5 Å off the site.", "A DX centre isn't ruled out, since the search has missed that deep state of charge −1 in other such donors. With so narrow a gap in r²SCAN the bands are far from parabolic, so the band mass is rough, and so is a shallow level's depth. Only the nearest neighbours are listed, so longer bonds may be left out.", "The remaining notes are on the crystal's structure and ground state.", "In r²SCAN+rVV10, a gap as narrow as this crystal's is often half the real one, or less."]}, "run_times": {"this_property": ["Our DFT code, r²SCAN single point, 2 runs (8 atoms): 6 s (54 k-points) and 9 s (256 k-points) on 4 vCPUs (AMD EPYC).", "Our DFT code, r²SCAN single point with band energies, 4 runs (8 atoms): from 7 s (108 k-points, bands at 3 k-points) to 15 s (108 k-points, bands at 51 k-points) on 4 vCPUs (AMD EPYC), summing to 39 s.", "Our DFT code, HSE06 single point with band energies, 2 runs (8 atoms, 5×5×5 k-mesh): 58 s (bands at 3 k-points) and 59 s (bands at 1 k-point) on 16 vCPUs (AMD EPYC).", "Our DFT code, r²SCAN DFPT permittivity and Born charges with their ground state (8 atoms, 54 k-points): 1.9 min on 4 vCPUs (AMD EPYC).", "Our DFT code, r²SCAN DFPT Γ-point phonons with their ground state (8 atoms, 54 k-points): 10 min on 4 vCPUs (AMD EPYC).", "pydefect, finite-size charge corrections, 19 runs: 2 to 3 s each on 4 vCPUs, summing to 42 s.", "Its runs, timed or not, include those on the perfect crystal, and the semilocal search for the defect's structures."]}}